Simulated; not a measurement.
{"formula": "Li2Si", "space_group": "R-3m", "property": "Seebeck coefficient against doping and temperature", "of": {"carriers": "electrons"}, "method": {"name": "Boltzmann equation at a constant relaxation time, on HSE06's bands with spin–orbit coupling, as our own script fitted them to its levels and r²SCAN's", "program": "The DFT code and BoltzTraP2 26.3.1", "known_error": "In our tests on five undoped semimetals at 300 K, it had the wrong sign in two, and missed the measured coefficients by 8 to 79 μV/K, while it gave another, Fe₂VAl, a false gap of about 1 eV. In later tests with the DFT code on ScAs and WSi₂, whose bands overlap by over 1 eV, it had the right signs, and missed their small coefficients by up to 7 μV/K. Our only test on a doped crystal whose bands overlap by over 0.1 eV in r²SCAN was Cu₃SbSe₄, which is really a semiconductor, and there it missed measured coefficients by up to 370 μV/K."}, "notes": ["Each mass is that of one parabolic band with as many electrons and the same conductivity or Seebeck coefficient. Those are of the electrons alone, and count the undoped crystal's own among them.", "The values without an axis are for grains of all orientations side by side.", "While one sign of carrier conducts, the coefficient depends on how the relaxation time changes with energy, and not on its length. The second set of values has scattering in proportion to the density of states, which in doped crystals missed measurements by more, nearly always falling short, and sometimes had the wrong sign. Among undoped semimetals it had the measured sign in CoSi, NbP, NbAs, TaAs and ScAs, but on r²SCAN's bands not in Fe₂VAl.", "Doping only moves the Fermi level in the static crystal's bands, which is crude at 10²¹ per cm³. Phonon drag and polarons are left out, and whether the crystal can be so doped or so heated isn't calculated.", "The remaining notes are on the crystal's structure and ground state.", "A real form can lie above another if it is made at high pressure or temperature. DFT can also misrank two forms, as r²SCAN puts rutile above anatase, and hcp Co above bcc."], "caution": "Some of these results are doubtful; see the notes after them.", "structure": {"cell": {"a": 4.343, "c": 18.48}, "sites": [["Li", "6c", 0, 0, 0.1448], ["Li", "6c", 0, 0, 0.2949], ["Si", "6c", 0, 0, 0.4387]], "relaxed_in": "r²SCAN", "starting_structure": "a calculated one from the Materials Project"}, "values": {"net_doping_per_cm3": [1e+18, 1e+19, 1e+20, 1e+21], "seebeck_coefficient_microvolt_per_K": {"300 K": [-3, -2, -2, -2], "600 K": [-5, -5, -5, -4], "900 K": [-7, -7, -7, -6]}, "seebeck_coefficient_with_scattering_by_density_of_states_microvolt_per_K": {"300 K": [-1, -1, -1, 0], "600 K": [-2, -2, -1, 1], "900 K": [-2, -2, -2, 1]}, "seebeck_coefficient_by_axis_microvolt_per_K": {"a": {"300 K": [-2, -2, -2, -2], "600 K": [-5, -5, -4, -3], "900 K": [-7, -7, -6, -5]}, "c": {"300 K": [-4, -4, -4, -4], "600 K": [-9, -9, -9, -9], "900 K": [-14, -14, -14, -14]}}, "conductivity_over_relaxation_time_1e18_per_ohm_m_s": {"300 K": [390, 390, 390, 400], "600 K": [390, 390, 390, 400], "900 K": [390, 390, 390, 400]}, "conductivity_over_relaxation_time_by_axis_1e18_per_ohm_m_s": {"a": {"300 K": [520, 520, 520, 540], "600 K": [520, 520, 520, 530], "900 K": [520, 520, 520, 530]}, "c": {"300 K": [140, 140, 140, 140], "600 K": [140, 140, 140, 140], "900 K": [140, 140, 140, 150]}}, "undoped_seebeck_coefficient_microvolt_per_K": {"300 K": -3, "600 K": -5, "900 K": -7}, "undoped_seebeck_coefficient_with_scattering_by_density_of_states_microvolt_per_K": {"300 K": -1, "600 K": -2, "900 K": -2}, "undoped_seebeck_coefficient_by_axis_microvolt_per_K": {"a": {"300 K": -2, "600 K": -5, "900 K": -7}, "c": {"300 K": -4, "600 K": -9, "900 K": -14}}, "undoped_conductivity_over_relaxation_time_1e18_per_ohm_m_s": {"300 K": 390, "600 K": 390, "900 K": 390}, "undoped_conductivity_over_relaxation_time_by_axis_1e18_per_ohm_m_s": {"a": {"300 K": 520, "600 K": 520, "900 K": 520}, "c": {"300 K": 140, "600 K": 140, "900 K": 140}}, "undoped_carriers_of_each_sign_per_cm3": {"300 K": 3.9e+21, "600 K": 4e+21, "900 K": 4e+21}, "fermi_level_above_the_conduction_band_bottom_eV": {"300 K": [1.08, 1.08, 1.09, 1.19], "600 K": [1.07, 1.08, 1.09, 1.18], "900 K": [1.07, 1.07, 1.08, 1.18]}, "conductivity_mass_in_electron_masses": {"300 K": [0.5, 0.5, 0.51, 0.54], "600 K": [0.5, 0.5, 0.51, 0.54], "900 K": [0.51, 0.51, 0.51, 0.55]}, "seebeck_mass_in_electron_masses": {"300 K": [0.49, 0.49, 0.49, 0.46], "600 K": [0.48, 0.48, 0.48, 0.45], "900 K": [0.47, 0.47, 0.47, 0.43]}, "highest_power_factor_over_relaxation_time_1e10_W_per_m_K2_s": {"300 K": 0.24, "600 K": 0.99, "900 K": 2.1}, "doping_at_that_power_factor_per_cm3": {"300 K": 1e+17, "600 K": 1e+17, "900 K": 1e+17}, "seebeck_coefficient_at_that_power_factor_microvolt_per_K": {"300 K": -3, "600 K": -5, "900 K": -7}, "overlap_of_these_bands_eV": 3.24}, "ground_state": {"method": "r²SCAN", "program": "dft", "energy_above_hull_meV_per_atom": 37, "magnetic_order": "none"}, "notes_on_the_results": {"notes": ["The bands are r²SCAN's, corrected by a fit to HSE06's own levels at 64 k-points. Near the edges the fit misses a point that is left out of it by about 7 meV, on average.", "The bands have an overlap of 3.24 eV, against an overlap of 2.96 eV in r²SCAN with spin–orbit coupling. A narrow gap or an overlap can change much with the method, and these results with it.", "Within 0.3 eV of their bottom, the conduction bands have minima at a point near k = (0.28, 0.28, 0) (6 valleys). Here k is in the reciprocal axes of the conventional cell. Valleys with a barrier of under 15 meV between them count as one.", "BoltzTraP2 interpolated the bands from 819 k-points that symmetry leaves distinct, and misses further points in and around the overlap by about 8 meV.", "If the real crystal has a gap, even HSE06 may leave it too narrow or closed, since the structure was relaxed without one, which can move the bonds that set it.", "The undoped crystal's own electrons and holes change the coefficient by 10 μV/K or more up to 10²¹ per cm³ at 300 K, up to 10²¹ at 600 K and up to 10²¹ at 900 K, and the second set's often at heavier doping and lower temperature too. Those values hang on the overlap, and on giving electrons and holes the same relaxation time.", "The undoped values hang on the overlap, and the coefficient above all on the assumption that electrons and holes have the same relaxation time.", "The highest power factor is sought among the dopings of 10¹⁷ to 10²¹ per cm³ that give the coefficient the carriers' own sign, and leave the Fermi level within 0.5 eV of the overlap. At 300, 600 and 900 K it is still rising at one of those limits. At 300, 600 and 900 K its coefficient is under 100 μV/K in size, so the carriers' own conduction of heat would leave a poor thermoelectric.", "The remaining notes are on the crystal's structure and ground state.", "Another structure of this formula, one from OQMD in space group C2/m, lies 32 meV per atom below the crystal."]}, "run_times": {"this_property": ["r²SCAN+SOC single point with band energies, 8 runs (6 atoms, 675 k-points): from 5 s (bands at 16 k-points) to 16 s (bands at 259 k-points) on 16 vCPUs (AMD EPYC), summing to 67 s.", "Gaussian-process model of a hybrid's correction to the bands, 3 runs: 1 s each on 4 vCPUs (Intel Xeon), summing to 3 s.", "HSE06+SOC single point with band energies, 2 runs (6 atoms, 108 k-points, light settings): 25 s (bands at 20 k-points) and 42 s (bands at 28 k-points) on 16 vCPUs (AMD EPYC).", "BoltzTraP2, band interpolation and Boltzmann transport (6 atoms, 8 bands, 819 irreducible k-points): 27 s on 4 vCPUs (Intel Xeon).", "BoltzTraP2, band interpolation and search for valleys (6 atoms, 8 bands, 819 irreducible k-points): 22 s on 4 vCPUs (Intel Xeon).", "Together these used 39 vCPU-minutes."]}}